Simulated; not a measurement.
{"formula": "Y2Ni4AgGe3", "space_group": "P-4m2", "property": "electric field gradients and quadrupole couplings", "method": {"name": "r²SCAN", "program": "our DFT code", "known_error": "In our tests on 74 crystals, 83 quadrupole couplings of various elements lay typically 10% from the measured ones, and within 25% four times in five, though small ones can be far off."}, "notes": ["The gradients are for atoms at rest. Vzz is the tensor's principal value of largest size. A coupling is the size of eQVzz/h, for the isotope's tabulated quadrupole moment Q (Stone, IAEA, INDC(NDS)-0833, 2021). A site's number counts its element's sites in the structure's order."], "caution": "Some of these results are doubtful; see the notes after them.", "structure": {"cell": {"a": 4.091, "c": 9.683}, "sites": [["Y", "2g", 0, 0.5, 0.244], ["Ni", "1a", 0, 0, 0], ["Ni", "1b", 0.5, 0.5, 0], ["Ni", "2g", 0, 0.5, 0.6399], ["Ag", "1c", 0.5, 0.5, 0.5], ["Ge", "1d", 0, 0, 0.5], ["Ge", "2g", 0, 0.5, 0.8755]], "relaxed_in": "r²SCAN", "starting_structure": "a guess, made by putting other elements into a known structure and scaling its cell"}, "values": {"sites": {"Y": {"Vzz_1e21_V_per_m2": 1.61, "asymmetry": 0.15}, "Ni1": {"Vzz_1e21_V_per_m2": -0.03}, "Ni2": {"Vzz_1e21_V_per_m2": 0.95, "asymmetry": 0.0, "isotope": "61Ni", "quadrupole_coupling_size_MHz": 3.73, "highest_NQR_line_MHz": 1.86}, "Ni3": {"Vzz_1e21_V_per_m2": -1.3, "asymmetry": 0.55, "isotope": "61Ni", "quadrupole_coupling_size_MHz": 5.08, "highest_NQR_line_MHz": 2.66}, "Ag": {"Vzz_1e21_V_per_m2": 5.11, "asymmetry": 0.0}, "Ge1": {"Vzz_1e21_V_per_m2": -2.37, "asymmetry": 0.0, "Vzz_axis": "along c", "isotope": "73Ge", "quadrupole_coupling_size_MHz": 11.2, "highest_NQR_line_MHz": 1.87}, "Ge2": {"Vzz_1e21_V_per_m2": -1.06, "asymmetry": 0.99, "isotope": "73Ge", "quadrupole_coupling_size_MHz": 5.01, "highest_NQR_line_MHz": 0.765}}}, "ground_state": {"method": "r²SCAN", "program": "our DFT code", "energy_above_hull_meV_per_atom": 70, "magnetic_order": "none"}, "notes_on_the_results": {"notes": ["By Löwdin's projections, Ge1's p orbital along the axis of Vzz holds 1.12 electrons, and the two across it 1.13 each on average; Ge2's p orbital along the axis of Vzz holds 1.08 electrons, and the two across it 1.12 each on average. These counts move charge from anions to cations, so they compare only between sites with like neighbours, and to about 0.03 electron. In our tests an imbalance of under 0.2 electron followed the gradient poorly.", "The gradient at Ni1, Ni2 and Ni3 is less sure than the known error says. In our repeats of gradients over 0.3 × 10²¹ V/m² that passed our other checks, our DFT code's and VASP's sizes differed by over a quarter at 17 of 48 sites of Ni and 12 of 44 of Ir, against 4% of all others.", "At Y, Ni1, Ni2, Ni3 and Ag, a coarser mesh of k-points may change the gradient by up to a quarter, or by 0.04 × 10²¹ V/m² where it is small.", "At Ni1 the asymmetry comes out as 0.00, and 61Ni's coupling and highest NQR line as 0.109 and 0.055 MHz. Only Vzz is given as a value, and it shows only that the gradient is near zero, since in a metal so small a one may be mostly the k-mesh's noise.", "Where the asymmetry is near 1, Vzz's sign and axis say little."]}, "run_times": {"this_property": ["Our DFT code, r²SCAN single point with electric field gradients (10 atoms, 2,352 k-points): 54 s on 16 vCPUs (AMD EPYC).", "Our DFT code, r²SCAN single point with electric field gradients (10 atoms, 1,152 k-points): 82 s on 4 vCPUs (AMD EPYC).", "Our DFT code, r²SCAN single point (10 atoms, 576 k-points): 40 s on 4 vCPUs (AMD EPYC).", "Together these used 23 vCPU-minutes."]}}